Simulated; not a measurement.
{"formula": "Sr6PtAg5", "space_group": "Cmmm", "property": "optical response and colour of a metal", "method": {"name": "r²SCAN", "program": "dft", "known_error": "In our tests on 21 metals, its reflectance near 633 nm missed the measured one by 4 percentage points in the median, but by 19 to 28 in copper, TiN and AuAl₂, and in an earlier test by 38 in VN."}, "notes": ["The spectrum is that of independent particles, without local fields or spin–orbit coupling. The free electrons' damping isn't calculated, but taken as 0.1 eV. The transitions between bands are smeared by 0.1 eV, and their lifetimes, which would smooth peaks and dips, are left out.", "A reflectance is a flat surface's at normal incidence, and the colour is that of its mirror reflection in daylight. They and ε are means over polarisations. The film is free-standing and has that mean ε, and the sunlight is AM1.5G. The sphere is far smaller than the wavelength, and a value for a range is a mean over photon energy.", "r²SCAN puts the filled d bands of Ag too high, so any transitions from them begin too low, in a true metal by some tenths of an eV.", "The lowest plasmon is taken as the first energy at which ε₁ rises through zero with an ε₂ under 2, or under 5 if that zero is sharp. The strongest peak of energy loss can lie far higher."], "structure": {"cell": {"a": 5.421, "b": 16.33, "c": 7.736}, "sites": [["Sr", "4k", 0, 0, 0.2363], ["Sr", "8n", 0, 0.3399, 0.2444], ["Pt", "2b", 0.5, 0, 0], ["Ag", "2c", 0.5, 0, 0.5], ["Ag", "4i", 0, 0.1759, 0], ["Ag", "4j", 0, 0.1684, 0.5]], "relaxed_in": "r²SCAN", "starting_structure": "a calculated one from the Alexandria database"}, "values": {"unscreened_plasma_energy_of_free_electrons_eV": 4.84, "least_unscreened_plasma_energy_over_polarisations_eV": 4.71, "polarisation_of_plasmon_and_onset": "none, as they are those of the mean ε", "lowest_plasmon_eV": 7.53, "interband_onset_eV": null, "reflectance_percent": {"450 nm": 49, "550 nm": 48, "633 nm": 45, "650 nm": 44}, "permittivity_at_633_nm": {"ε1": -0.17, "ε2": 11}, "interband_ε2": {"0.5 eV": 15, "0.75 eV": 4.7, "1 eV": 2.4, "1.25 eV": 2.8, "1.5 eV": 5.6, "2 eV": 11, "3 eV": 6.4, "5 eV": 3.2}, "plasmonic_quality_−ε1/ε2_at_633_nm": 0.02, "colour_CIELAB": {"L*": 75, "a*": -3, "b*": -1, "C*": 3}, "sunlight_absorbed_by_an_opaque_piece_percent": 41, "daylight_through_a_10_nm_film_percent": 38, "width_of_hyperbolic_range_eV": 0.0, "absorption_of_a_small_sphere_in_water_um2_per_um3": {"400 to 700 nm": 30, "700 to 1350 nm": 14}, "mean_interband_ε2_from_800_to_2500_nm": 4.6}, "ground_state": {"method": "r²SCAN", "program": "dft", "energy_above_hull_meV_per_atom": 66, "magnetic_order": "none"}, "notes_on_the_results": {"notes": ["The free electrons' plasma energy is 4.84 eV (4.8 along a, 4.7 along b and 5.0 along c). The mean ε₁ first rises through zero at 1.58 eV, but with an ε₂ of 7.8 that is too damped to count as a plasmon. The lowest zero that is sharp, or has little loss, is the plasmon at 7.53 eV. By axis, the lowest plasmons are: 4.38 eV (a zero at 1.56 eV is too damped) along a, 7.53 eV (a zero at 1.54 eV is too damped) along b and 4.37 eV along c.", "Up to 8 eV, the mean ε₂ of the transitions between bands has local peaks of 11 at 2.1 eV and 3.7 at 5.4 eV. It is already over 1 at 0.3 eV, the lowest energy that is looked at, so no onset is given. A clear window, in which it stays under 1 just above the plasmon, is looked for only where the plasmon lies under 5 eV.", "At 633 nm, by axis, ε is 0.31 + 12i along a, −0.14 + 12i along b and −0.69 + 10i along c.", "Between 0.5 and 5 eV, a small sphere of it in water absorbs with its most prominent peak at 3.88 eV, where its cross-section for each volume is 93 μm² per μm³ and ε is −1.7 + 3.3i for the polarisation that absorbs most. The sphere's plasmon needs ε₁ near −3.5 and a small ε₂.", "From 1.55 eV to 1.98 eV, ε₁ is negative for one polarisation and positive for another, and that is the widest of several such stretches. But to count as hyperbolic it has to be larger in size than ε₂ in both, and no such range is 0.05 eV wide. Within that stretch it comes nearest at 1.60 eV, where ε is 0.49 + 7.4i along a, 0.49 + 9.0i along b and −0.50 + 7.8i along c."]}, "run_times": {"this_property": ["r²SCAN single point with independent-particle optics (12 atoms, 200 k-points, 100-point k-mesh for the optics, 218 bands, k·p interpolation between the k-points): 2.1 min on 4 vCPUs (AMD EPYC)."]}}